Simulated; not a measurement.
{"formula": "Na2LuMoO4(PO4)", "space_group": "Ibca", "property": "point defect", "of": {"defect": "Mo on Lu's site"}, "method": {"name": "r²SCAN supercell at one k-point, searched from several starting structures in PBEsol, corrected for its size, and set against HSE06's band edges", "program": "VASP 6.6.1, with our DFT code for the band edges and the permittivity, our DFT code for the search for higher spins, and pydefect 0.10.1 for the correction"}, "notes": ["Charges from +3 to −1 were calculated, in a supercell of 104 atoms whose images lie 11.3 Å apart. There, at one mean-value k-point, away from Γ, VASP relaxed 22 defect structures with PBEsol, and then, with r²SCAN, the best at each charge that the defect held. A relaxation stops, often at its first step in the second functional, once it is predicted to gain under 4 meV more in the first or 8 meV in the second, and that gain is counted. One that runs out of steps may have up to 50 meV left. The size correction (after Kumagai and Oba) uses a static permittivity of 6 to 26 by axis.", "Where Mo has a partly filled d or f shell, its levels are less sure, since r²SCAN misplaces such a shell.", "The remaining notes are on the crystal's structure and ground state.", "In a wide-gap oxide of Ti, V, Nb, Ta, Mo or W, the gap in r²SCAN is typically 0 to 15% below the measured edge of absorption, by our tests."], "values": {"host_band_gap_eV": 5.71, "stable_charges": [3, 2, 1, 0, -1], "transition_levels": [{"charges": "+3/+2", "above_valence_band_eV": 1.57, "below_conduction_band_eV": 4.15}, {"charges": "+2/+1", "above_valence_band_eV": 2.4, "below_conduction_band_eV": 3.32}, {"charges": "+1/0", "above_valence_band_eV": 3.7, "below_conduction_band_eV": 2.01}, {"charges": "0/-1", "above_valence_band_eV": 5.1, "below_conduction_band_eV": 0.61}], "formation_energy_with_fermi_level_at_valence_band_top_eV": {"+3": -6.0, "+2": -4.43, "+1": -2.03, "0": 1.67, "-1": 6.77}, "formation_energy_with_fermi_level_in_mid_gap_eV": 0.82, "growth_for_these_energies": {"favours_the_defect": "most", "chemical_potentials_from_elements_at_0_K_eV": {"Mo": -1.74, "Lu": -7.44}, "in_equilibrium_with": ["the phases into which the crystal would decompose, in its place", "solid LuPO₄ from the Materials Project", "solid Na₂MoO₄ from the Materials Project", "solid MoO₂ from the Materials Project", "solid Na₄P₂O₇ from the Materials Project", "solid NaMo₂O₄(PO₄) (structure by analogy)"]}, "opposite_growth": {"chemical_potentials_from_elements_at_0_K_eV": {"Mo": -6.26, "Lu": -8.0}, "in_equilibrium_with": ["the phases into which the crystal would decompose, in its place", "O₂ gas at 1000 K and 1 bar", "solid LuPO₄ from the Materials Project", "solid Na₂MoO₄ from the Materials Project", "solid Lu₂O₃ from the Materials Project", "solid Na₃Lu(PO₄)₂ (structure by analogy)"], "adds_to_formation_energy_eV": 3.95}, "unpaired_electrons": {"+3": 0, "+2": 1, "+1": 2, "0": 3, "-1": null}, "capture_of_a_carrier": {"charge_before": 2, "captures": "electron", "zero_phonon_line_eV": 3.32, "relaxation_energy_eV": 1.4, "mean_phonon_energy_meV": 71, "huang_rhys_factor": 19.7, "classical_barrier_to_nonradiative_capture_eV": 0.66, "emission_peak_if_radiative_eV": 1.92, "emission_width_at_300_K_eV": 0.79}}, "structure": {"cell": {"a": 6.772, "b": 11.962, "c": 17.936}, "sites": [["Na", "16f", 0.0077, 0.0588, 0.1536], ["Lu", "8d", 0.25, 0.3207, 0], ["Mo", "8e", 0, 0.25, 0.3239], ["P", "8d", 0.25, 0.0676, 0], ["O", "16f", 0.0387, 0.1296, 0.7701], ["O", "16f", 0.0728, 0.1482, 0.0069], ["O", "16f", 0.214, 0.2278, 0.3802], ["O", "16f", 0.2402, 0.009, 0.5684]], "relaxed_in": "r²SCAN", "starting_structure": "a calculated one from the Materials Project"}, "ground_state": {"method": "r²SCAN", "program": "our DFT code", "energy_above_hull_meV_per_atom": 19, "magnetic_order": "none"}, "notes_on_the_results": {"notes": ["Aligned by the mean electrostatic potential, HSE06's valence-band top lies 0.80 eV below r²SCAN's, and its conduction-band bottom 0.37 eV above r²SCAN's, whose gap is 4.55 eV with the supercell's settings. Unless it is said below, a deep level stays put while those edges move, so its depth changes by that edge's shift.", "At a charge of +3, it has 8 O at 1.90 to 2.29 Å, where Lu had 8 O at 2.22 to 2.39 Å. At a charge of +2, with one unpaired electron and 83% of the atoms' spin on one Mo, it has 8 O at 1.98 to 2.25 Å, where Lu had 8 O at 2.22 to 2.39 Å. At a charge of +1, with two unpaired electrons and 90% of the atoms' spin on one Mo, it has 6 O at 1.99 to 2.13 Å, where Lu had 8 O at 2.22 to 2.39 Å (of which 2 O are now 2.62 Å away), and lies 0.3 Å off the site. At a charge of 0, with three unpaired electrons and 90% of the atoms' spin on one Mo, it has 6 O at 2.06 to 2.26 Å, where Lu had 8 O at 2.22 to 2.39 Å (of which 2 O are now 2.70 to 3.01 Å away). At a charge of −1, with four unpaired electrons and 70% of the atoms' spin on one Mo, it has 6 O at 2.01 to 2.28 Å, where Lu had 8 O at 2.22 to 2.39 Å (of which 2 O are now 2.69 to 3.03 Å away).", "These energies put the crystal 19 meV per atom above its competing phases of other formulas, which is within the functional's error, so it is taken as level with them, which narrows the chemical potentials' range or fixes them.", "Where a closed shell's last filled and first empty orbitals lay close in energy and were at least partly localised, our DFT code relaxed it in r²SCAN both without spin and as a triplet. For the charge of −1, where they lay 0.40 eV apart, the triplet was then relaxed in VASP too, and there it lies 0.92 eV lower than the closed shell, and so takes its place. The same test on that triplet gave a quintet, which was then relaxed in VASP too, and there it lies 0.07 eV lower than the triplet, and so takes its place. So the spin at −1 is unsure in r²SCAN. No state with opposed spins and no net moment was sought.", "At a charge of +2 the defect can capture an electron from the conduction-band bottom, which frees 3.32 eV. The atoms then move, by 3.6 amu^½ Å in mass-weighted distance, and give 1.40 eV to phonons, so the emission peaks at 1.92 eV. Of that relaxation, 0.45 eV is the correction for the cell's size, mostly for the ions' polarisation beyond it. The motion and its forces are only those within the cell. By the forces that set off that motion, the phonons' mean energy is 71 meV, and so the Huang–Rhys factor is 20. That makes the band 0.74 eV wide at half its height in the cold, and 0.79 eV at 300 K. The two states' parabolas cross 0.66 eV up, which is the classical barrier to capture without light. Any error in HSE06's gap passes into these energies. Stiff modes rule the phonons' mean energy, so the Huang–Rhys factor is a lower bound. This isn't the light of a transition within Mo's own d or f shells, which wasn't calculated. The electron is taken from its band's edge, though by this method it first traps itself in this crystal, by 1.40 eV, which would lower the zero-phonon line by as much. In our tests in GaN, this method's emission peaks were 0.15 to 0.9 eV too low.", "O₂ is taken as no richer than at 1000 K and 1 bar, and all else is at 0 K. With the Fermi level less than 2.21 eV above the valence-band top its energy is below zero, so it would form until it had pushed the Fermi level back.", "By this method, the last electron at a charge of −1 is bound hardly more deeply, if at all, than one that traps itself in the perfect crystal, which gains 1.40 eV with its self-interaction avoided. So it may belong or pass to the host, and that charge may not be stable. Each charge's spin was chosen at a k-point that splits degenerate levels, and in PBEsol unless another came close there or a triplet was run as above, so a higher one may be the true one. Only the nearest neighbours are listed, so longer bonds may be left out. In such a compound of Mo, HSE06's gap may be too wide as well as too narrow, and the levels' depths err with it. The edges' error also passes into the formation energies of charged states, and of those with a shallow or localised carrier."], "on_the_method": {"known_error": "This sort of defect wasn't checked systematically, but donors' levels deeper than 0.1 eV were 0.4 eV from measured ones on average, and anion vacancies' 0.6 eV; formation energies were 0.5 eV off for Schottky and Frenkel pairs, nearly all in halides, and a like calculation of neutral oxygen vacancies was 0.8 eV off."}}, "run_times": {"this_property": ["Our DFT code, r²SCAN single point (52 atoms, 16 k-points): 37 s on 4 vCPUs (Intel Xeon).", "Our DFT code, HSE06 single point with band energies (52 atoms, 16 k-points, bands at 2 k-points): 4.6 min on 32 vCPUs (Intel Xeon).", "Our DFT code, r²SCAN single point with band energies (52 atoms, 45 k-points, bands at 4 k-points): 22 s on 16 vCPUs (Intel Xeon).", "Our DFT code, r²SCAN DFPT Γ-point phonons, permittivity and Born charges with their ground state (52 atoms, 16 k-points, further k-points of its own for the field's response): 9.2 min on 16 vCPUs (Intel Xeon).", "pydefect, finite-size charge corrections, 27 runs: 2 to 5 s each on 4 vCPUs (AMD EPYC), summing to 75 s.", "Our DFT code, r²SCAN relaxation of a supercell's atoms, to compare its spins, 4 runs (104 atoms, 1 k-point): from 3.0 min (3 steps) to 15 min (spin-polarised, 12 steps) on 4 vCPUs (Intel Xeon), summing to 31 min.", "Its runs, timed or not, include those on the perfect crystal, and any on an element, but not those behind its hull of competing phases."]}}